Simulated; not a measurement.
{"what": "Decomposition of CHICO in the gas", "formula": "C2HOI", "about": "The first step by which one uncharged molecule falls into two, in the gas, which competes with atomic layer deposition. Routes of several steps, chains of radicals, reactions between molecules and those on surfaces weren't searched, and any of them can be far faster. The molecule is a precursor, a co-reactant or a possible by-product of a cycle that deposits a conductor, and may never have been made. Formulas show which atoms are joined, and no multiple bonds.", "method": {"program": "The DFT code, in Gaussian basis sets, with all electrons and scalar relativity (X2C), but for the values that are marked as in plane waves.", "search": "The learned potential OrbMol-v2 searched each species' shapes, conformers and spins. It also ranked the breaking of every bond outside a ring, and the usual eliminations, in which an atom or group moves through a ring of up to six to another that then leaves. It sought the saddles of up to six with low products. DFT followed the loss of each ligand from a metal, and what the potential found likeliest of the rest. Retro-ene steps, those that break two bonds of a ring, and most within one alkyl group weren't searched.", "structures": "The lowest few forms of each low spin, and the saddles, were relaxed in PBE0-D3(BJ), which also gave the harmonic vibrations. That used x2c-TZVPPall on C and H, and the energies' basis on other atoms.", "energies": "Single points on those structures, each with a search for lower electronic states, in x2c-TZVPPall (quadruple zeta from K on) with added diffuse functions, and with no counterpoise correction. Open shells are unrestricted, and so is a singlet where that lowers it. Each species has the spin that is lowest in ωB97M-V, which is the main method, and a saddle has the molecule's. ωB97M(2) is a double hybrid, which can fail badly for a partly filled d shell.", "CCSD(T)": "On restricted Hartree–Fock orbitals, in x2c-TZVPPall, plus MP2's change on going to x2c-QZVPPall with added diffuse functions. Hf to Hg instead have cc-pwCVTZ-PP and cc-pwCVQZ-PP, with core potentials. The valence is correlated, with any shells just under it. It isn't extrapolated to a complete basis.", "plane_waves": "Four functionals that are used on metals' surfaces are shown for comparison, and enter no rate. They are PAW single points on the same structures and spins, with 10 Å or more between periodic images, and cutoffs centred on 510 or 570 eV. RPBE has no dispersion, and optB88-vdW is close kin to rev-vdW-DF2, so their agreement shows little.", "thermal_terms": "An ideal gas of rigid rotors with unscaled harmonic vibrations, in one conformer. The entropy of modes under about 100 cm⁻¹ is damped by Grimme's formula. All the methods share these terms, and the spin–orbit shift.", "charges_and_bond_orders": "Intrinsic charges come from the DFT code's own form of intrinsic atomic orbitals, and bond orders are Wiberg–Mayer indices in similar orbitals.", "rates": "A channel with a saddle has transition-state theory's rate, with no tunnelling. One without is a rough ceiling, as no path was calculated: the equilibrium constant, times the rate at which its products would rejoin at every collision of hard spheres 5 Å across. That ceiling and kT/h cap every channel. A barrier to rejoining, a change of spin or the need to line up can make the real rate lower by powers of ten. Each is then slowed to 100 Pa of N2 by Lindemann and Hinshelwood's formula, with strong collisions and harmonic states. They're forward rates alone, and an error of 10 kJ/mol changes one 8-fold at 300 °C. The shared entropies' error can be tenfold too, and isn't in the spread."}, "check_against_measurements": "On 36 measured main-group bond enthalpies (nearly all to H, halogens or alkyls, and none of them to Ga or In), ωB97M-V is off by a mean of 10 kJ/mol (3.1%), and passes the marks that were set beforehand. Against 5 measured rates of silanes' and aluminium alkyls' eliminations at high pressure, the rates were off by a mean factor of 18.1 in ωB97M-V, 19.8 in PBE0-D3(BJ) and 86.0 in r²SCAN-D4. As free-energy barriers, in ωB97M-V, 8 differences between them of over 0.2 eV (0.68 on average) were 29% off, and 100% had the right sign. So ωB97M-V missed our pass mark (tenfold, with differences under 50% off and 85% right in sign). No transition metal's rate was checked, nor the slowing at low pressure.", "searched": {"starts_of_the_molecule": 16, "channels_ranked_by_the_learned_potential": 4, "saddles_sought": 0, "saddles_that_it_found": 0}, "doubts": ["A molecule with a ring or a multiple bond often falls apart fastest by a shift of hydrogen, a retro-ene step or its ring's opening, which the total lacks.", "Some of these results are doubtful; see the notes after them."], "channels": [{"reaction": "CHICO → CHCO + I", "how": "a covalent bond breaks", "products_less_the_molecule": {"enthalpy_at_298_K_kJ_per_mol": {"ωB97M-V": 220.0, "PBE0-D3(BJ)": 227.4, "r²SCAN-D4": 209.8, "ωB97M(2)": 233.5, "CCSD(T)": 227.5}, "agreement": "They agree on its sign, and span 24 kJ/mol, or 11% of ωB97M-V's.", "the_same_in_plane_waves": {"rev-vdW-DF2": 226.9, "r²SCAN+rVV10": 212.3, "optB88-vdW": 220.3, "RPBE": 200.5}, "spin–orbit_shift_within_those_kJ_per_mol (self-consistent two-component PBE0's)": -30.1, "PBE0-D3(BJ)_entropy_at_298_K_and_1_bar_J_per_mol_K": 124}, "ceiling_on_the_forward_rate_at_300_°C": {"log10_per_s_in_100_Pa_of_N2": {"ωB97M-V": -7.1, "PBE0-D3(BJ)": -7.7, "r²SCAN-D4": -6.3, "ωB97M(2)": -8.2, "CCSD(T)": -7.7}, "in_ωB97M-V": {"at_high_pressure": {"log10_per_s": -3.7, "Arrhenius_energy_kJ_per_mol": 219, "log10_of_the_prefactor_per_s": 16.3}, "log10_of_the_share_of_10_Pa_of_this_reactant_that_this_step_alone_would_split_at_equilibrium": -4.8}}}, {"reaction": "CHICO → CHI + CO", "how": "a covalent bond breaks", "products_less_the_molecule": {"enthalpy_at_298_K_kJ_per_mol": {"ωB97M-V": 282.6, "PBE0-D3(BJ)": 310.5, "r²SCAN-D4": 298.6, "ωB97M(2)": 279.5, "CCSD(T)": 260.5}, "agreement": "They agree on its sign, and span 50 kJ/mol, or 18% of ωB97M-V's.", "the_same_in_plane_waves": {"rev-vdW-DF2": 301.5, "r²SCAN+rVV10": 298.7, "optB88-vdW": 292.5, "RPBE": 275.2}, "spin–orbit_shift_within_those_kJ_per_mol (self-consistent two-component PBE0's)": -0.8, "PBE0-D3(BJ)_entropy_at_298_K_and_1_bar_J_per_mol_K": 148}, "ceiling_on_the_forward_rate_at_300_°C": {"log10_per_s_in_100_Pa_of_N2": {"ωB97M-V": -12.0, "PBE0-D3(BJ)": -14.2, "r²SCAN-D4": -13.3, "ωB97M(2)": -11.7, "CCSD(T)": -10.2}, "in_ωB97M-V": {"at_high_pressure": {"log10_per_s": -8.1, "Arrhenius_energy_kJ_per_mol": 281, "log10_of_the_prefactor_per_s": 17.5}, "log10_of_the_share_of_10_Pa_of_this_reactant_that_this_step_alone_would_split_at_equilibrium": -7.0}}}], "these_channels_together": {"conditions": "10 Pa of the vapour in 100 Pa of N2. In ωB97M-V at 300 °C the fastest is CHICO → CHCO + I, which has only a ceiling. It's for single molecules, with no oligomer counted.", "fastest_of_them_at_300_°C": "the same in every method", "log10_of_the_ceiling_on_the_forward_rate_per_s": {"100 °C": {"ωB97M-V": -17.3, "PBE0-D3(BJ)": -18.2, "r²SCAN-D4": -16.0, "ωB97M(2)": -19.0, "CCSD(T)": -18.2}, "200 °C": {"ωB97M-V": -11.1, "PBE0-D3(BJ)": -11.8, "r²SCAN-D4": -10.1, "ωB97M(2)": -12.4, "CCSD(T)": -11.8}, "300 °C": {"ωB97M-V": -7.1, "PBE0-D3(BJ)": -7.7, "r²SCAN-D4": -6.3, "ωB97M(2)": -8.2, "CCSD(T)": -7.7}, "400 °C": {"ωB97M-V": -4.3, "PBE0-D3(BJ)": -4.8, "r²SCAN-D4": -3.7, "ωB97M(2)": -5.2, "CCSD(T)": -4.8}}, "spread_across_methods_in_powers_of_ten": {"100 °C": 3.0, "200 °C": 2.3, "300 °C": 1.9, "400 °C": 1.5}, "°C_at_which_the_ceiling_on_the_forward_rate_reaches_0.01_per_s": {"ωB97M-V": 520, "PBE0-D3(BJ)": 545, "r²SCAN-D4": 490, "ωB97M(2)": 565, "CCSD(T)": 545}, "°C_at_which_CHICO → CHCO + I_alone_would_split_1%_of_10_Pa_of_its_reactant_at_equilibrium": {"ωB97M-V": 515, "PBE0-D3(BJ)": 540, "r²SCAN-D4": 480, "ωB97M(2)": 565, "CCSD(T)": 540}}, "species": [{"species": "CHICO", "spin_in_ωB97M-V": "singlet", "in_PBE0-D3(BJ)": {"bond_lengths_Å": {"C–O": [1.16], "C–C": [1.31], "C–H": [1.08], "C–I": [2.07]}, "dipole_moment_D": 1.23, "highest_filled_level_eV": -6.75, "orbital_gap_eV": 4.43, "zero_point_energy_kJ_per_mol": 61.1, "entropy_at_298_K_J_per_mol_K": 303, "atoms_Å": "O 0.000 0.000 0.000; C -0.550 0.566 -0.845; C -1.156 1.215 -1.803; H -2.169 0.992 -2.091; I -0.125 2.717 -2.786"}}, {"species": "CHCO", "spin_in_ωB97M-V": "doublet", "in_PBE0-D3(BJ)": {"bond_lengths_Å": {"C–H": [1.07], "C–C": [1.29], "C–O": [1.17]}, "atoms_Å": "C 0.000 0.000 0.000; H -0.009 -1.016 0.341; C 0.373 0.637 -1.056; O 0.650 1.366 -1.923"}}, {"species": "I", "spin_in_ωB97M-V": "doublet"}, {"species": "CHI", "spin_in_ωB97M-V": "singlet", "other_low_spins'_electronic_energies_over_it_kJ_per_mol": {"triplet": {"ωB97M-V": 10.5, "PBE0-D3(BJ)": -1.9, "r²SCAN-D4": -5.6, "ωB97M(2)": 6.9}}, "in_PBE0-D3(BJ)": {"bond_lengths_Å": {"C–H": [1.1], "C–I": [2.03]}, "atoms_Å": "C 0.000 0.000 0.000; H 0.593 0.160 -0.916; I -0.282 -2.002 0.182"}}, {"species": "CO", "spin_in_ωB97M-V": "singlet", "in_PBE0-D3(BJ)": {"bond_lengths_Å": {"C–O": [1.12]}, "atoms_Å": "C 0.000 0.000 0.000; O -1.112 0.001 -0.160"}}], "relaxed_again_in_plane_waves": {"method": "From the same search, relaxed in rev-vdW-DF2 with the spin held, and with vibrations by finite differences. Its entropy is harmonic, at 1 bar, with softer modes raised to 50 cm⁻¹.", "species": [{"species": "CHICO", "in_rev-vdW-DF2": {"spin": "singlet", "entropy_at_298_K_J_per_mol_K": 306, "wavenumbers_cm⁻¹_(imaginary_as_negative)": "130 378 459 503 672 1043 1241 2150 3162"}}]}, "notes_on_the_results": {"doubts": ["The methods disagree on the spin of CHI: the triplet is lower in PBE0-D3(BJ) and r²SCAN-D4. Every value is for the singlet."]}, "run_times": ["search over shapes, conformers and spins, with the learned potential OrbMol-v2, 4 runs (2 to 5 atoms): 9 to 18 s each on 4 vCPUs (AMD EPYC, Intel Xeon).", "rev-vdW-DF2 relaxations and vibrations in plane waves, in the DFT code (5 atoms): 351 s on 8 vCPUs (AMD EPYC).", "single points in four functionals in plane waves, in the DFT code, 7 runs (1 to 5 atoms): 57 to 297 s each on 8 vCPUs (AMD EPYC).", "PBE0-D3(BJ) relaxations and vibrations, in the DFT code, 5 runs (1 to 5 atoms): 8 to 167 s each on 4 vCPUs (AMD EPYC).", "single points in four functionals, with PBE0's charges and bond orders, in the DFT code, 6 runs (1 to 5 atoms): 7 to 57 s each on 4 vCPUs (AMD EPYC).", "survey of the ways to fall apart, with the learned potential OrbMol-v2 (5 atoms): 21 s on 4 vCPUs (AMD EPYC).", "PBE0 single points without and with spin–orbit coupling, in the DFT code, 5 runs (1 to 5 atoms): 4 to 35 s each on 4 vCPUs (AMD EPYC).", "CCSD(T) in a triple-zeta basis, and MP2 in a quadruple-zeta one, in the DFT code (5 atoms): 11 s on 8 vCPUs (AMD EPYC).", "CCSD(T) in a triple-zeta basis, and MP2 in a quadruple-zeta one, in the DFT code, 4 runs (1 to 4 atoms): 4 to 20 s each on 4 vCPUs (AMD EPYC)."]}